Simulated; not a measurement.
{"formula": "CeBi2O4Te", "space_group": "P4/mmm", "property": "electric field gradients and quadrupole couplings", "method": {"name": "r²SCAN+U (U = 1 eV on Ce)", "program": "dft", "known_error": "In our tests on 74 crystals, none a known magnet or with a U, 83 quadrupole couplings lay typically 10% from the measured ones, but small ones can be far off, and in four salts with nearly degenerate d orbitals Fe's Mössbauer splittings were mostly 1.6 to 3 times too large."}, "notes": ["The gradients are for atoms at rest. Vzz is the tensor's principal value of largest size. A coupling is the size of eQVzz/h, for the isotope's tabulated quadrupole moment Q (Stone, IAEA, INDC(NDS)-0833, 2021, and for Bi arXiv:2503.19488). The gradients are calculated with harder PAW data than usual, which can change the gradients at elements other than Bi by about a tenth.", "Spin–orbit coupling is left out, which can move the gradients at and beside Ce, Bi and Te. In our tests it moved some heavy elements' by next to nothing, and Bi's in Bi₂Se₃ by over half.", "The gradients are those of the magnetic state, whose order, uneven filling of the orbitals or slight distortion can give a site a gradient or an asymmetry that the structure's symmetry forbids. Where it makes a site's atoms differ, the largest is given. An NQR line leaves out the hyperfine field of that order, which would split it.", "The remaining notes are on the crystal's structure and ground state.", "r²SCAN+U can choose the wrong magnetic order, or give one to a crystal that really has none."], "caution": "Some of these results are doubtful; see the notes after them.", "structure": {"cell": {"a": 3.926, "c": 9.26}, "sites": [["Ce", "1a", 0, 0, 0], ["Bi", "2h", 0.5, 0.5, 0.2794], ["O", "4i", 0, 0.5, 0.1469], ["Te", "1b", 0, 0, 0.5]], "relaxed_in": "r²SCAN+U (U = 1 eV on Ce)", "starting_structure": "a calculated one from the Alexandria database"}, "values": {"sites": {"Ce": {"Vzz_1e21_V_per_m2": null}, "Bi": {"Vzz_1e21_V_per_m2": -11.4, "asymmetry": 0.0, "Vzz_axis": "along c", "isotope": "209Bi", "quadrupole_coupling_size_MHz": 116, "highest_NQR_line_MHz": 19.3}, "O": {"Vzz_1e21_V_per_m2": 4.03, "asymmetry": 0.99, "isotope": "17O", "quadrupole_coupling_size_MHz": 2.49, "highest_NQR_line_MHz": 0.66}, "Te": {"Vzz_1e21_V_per_m2": null}}}, "ground_state": {"method": "r²SCAN+U", "program": "dft", "energy_above_hull_meV_per_atom": 19, "magnetic_order": "ferromagnetic", "kind_of_order_is_decided_in_this_method": false}, "notes_on_the_results": {"notes": ["In 10²¹ V/m², Vzz comes out as −1.97 (asymmetry 0.00) at Ce. That isn't given as a value, since the f shell may be partly filled, and this calculation can't be relied on for which of its orbitals are filled.", "In 10²¹ V/m², Vzz comes out as −0.46 (asymmetry 0.00) at Te. That isn't given as a value, since it changes much with the k-points.", "By Löwdin's projections, Bi's p orbital along the axis of Vzz holds 0.65 electrons, and the two across it 0.59 each on average. These counts move charge from anions to cations, so they compare only between sites with like neighbours, and to about 0.03 electron. In our tests an imbalance of under 0.2 electron followed the gradient poorly.", "At O, a coarser mesh of k-points may change the gradient by up to a quarter, or by 0.04 × 10²¹ V/m² where it is small.", "Where the asymmetry is near 1, Vzz's sign and axis say little.", "The remaining notes are on the crystal's structure and ground state.", "The magnetic order is undecided, since no order with opposed spins was tried.", "The crystal comes out as a metal with its U, which suits insulators: a U favours moments, and an order of charges or orbitals that would open a gap can be missed.", "Spin–orbit coupling takes the ground state's density of states at the Fermi level from 0.32 to 0.18 per eV per atom.", "The moments vanish in a run with spin–orbit coupling, so the magnetic order that is given may exist only without it."]}, "run_times": {"this_property": ["r²SCAN+U single point with electric field gradients, 2 runs (8 atoms, spin-polarised, 800 eV cutoff): 97 s (1,280 k-points) and 99 s (2,700 k-points) on 16 vCPUs.", "r²SCAN+U single point (8 atoms, 600 k-points, spin-polarised): 1.8 min on 4 vCPUs (Intel Xeon).", "Together these used 59 vCPU-minutes."]}}